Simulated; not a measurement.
{"formula": "Nb6Co7", "space_group": "R-3m", "property": "pair of antisites", "of": {"defect": "Co and Nb on each other's sites", "charge": 0}, "method": {"name": "r²SCAN supercell, relaxed in a fixed cell", "program": "dft", "known_error": "It wasn't checked against measurement; in seven tests a larger cell changed it by up to 0.34 eV, and may change it by more where the two atoms aren't neighbours or leave their sites."}, "notes": ["Two nearby atoms of unlike elements, from among Co and Nb, were exchanged in an antiferromagnetic supercell of 104 atoms that repeats every 9.7 Å, and all atoms were relaxed in the fixed cell.", "An element's sites are numbered in the order in which the structure lists them.", "The remaining notes are on the crystal's structure and ground state.", "r²SCAN puts the magnetic metals Cr, Fe and Co too low in energy beside many of their compounds, so one that has been made can seem unstable, most of all where that element is among its competing phases.", "r²SCAN can give a metal moments that are too large, or that the real one lacks, and can choose the wrong order."], "caution": "The crystal's structure or ground state is in some doubt; see the notes after the results.", "structure": {"cell": {"a": 4.857, "c": 26.464}, "sites": [["Nb", "6c", 0, 0, 0.1685], ["Nb", "6c", 0, 0, 0.3478], ["Nb", "6c", 0, 0, 0.451], ["Co", "3a", 0, 0, 0], ["Co", "18h", 0.1681, 0.8319, 0.925]], "relaxed_in": "r²SCAN", "starting_structure": "a calculated one from the Materials Project"}, "values": {"energy_to_exchange_two_nearby_atoms_eV": 0.58}, "ground_state": {"method": "r²SCAN", "program": "dft", "energy_above_hull_meV_per_atom": 37, "magnetic_order": "antiferromagnetic", "kind_of_order_is_decided_in_this_method": false}, "notes_on_the_results": {"notes": ["The cheapest pair is Co1–Nb3 (4.19 Å), whose exchange takes 0.58 eV.", "The mean distance to the atoms that were nearest to each site goes from 2.44 to 2.53 Å with Nb on Co1's site (6 Co) and from 2.67 to 2.63 Å with Co on Nb3's site (2 Nb and 6 Co, which end at 2.49 to 2.67 Å).", "The exchanged atoms' moments: Co −1.6 μB, against −1.9 on its own site. Each is counted in a sphere whose size follows the atom's shortest bond, so part of a change can come from that. It has a net moment of 2.64 μB.", "A learned potential (PET-OMat) gave DFT its first guesses, and found no other low minimum by pushing the atoms around this pair, leaving aside any in which it goes back. Also relaxed: Co1–Nb2 (2.83 Å), 0.01 eV higher; Co2–Nb2 (2.75 Å), 0.28 eV higher; Co1–Nb1 (4.46 Å), 0.52 eV higher. Further pairs were relaxed only with that potential, which puts Co2–Nb1 (2.85 Å) and Co2–Nb1 (2.75 Å) higher, though it can misrank them, but can't rule out Co2–Nb2 (2.91 Å) and Co2–Nb3 (2.68 Å).", "The remaining notes are on the crystal's structure and ground state.", "The magnetic order is undecided, since the lowest states are too close to rank with confidence."]}, "run_times": {"this_property": ["The learned potential PET-OMat, relaxations of a supercell with an antisite pair (104 atoms, 8 defect positions): 33 s on 16 vCPUs (AMD EPYC).", "r²SCAN relaxation in a fixed cell, 5 runs (104 atoms, 16 k-points, spin-polarised): from 5.7 min to 10 min (both of those: 5 steps) on 16 vCPUs, summing to 39 min.", "r²SCAN single point, 14 runs (spin-polarised): from 14 s (26 atoms, 64 k-points) to 6.6 min (104 atoms, 16 k-points) on 16 vCPUs (AMD EPYC), summing to 59 min.", "r²SCAN single point, 2 runs (104 atoms, 108 k-points, spin-polarised): 12 to 13 min each on 32 vCPUs (AMD EPYC).", "Together these used 40 vCPU-hours.", "Its runs, timed or not, include those on the perfect crystal."]}}